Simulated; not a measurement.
{"formula": "Tl3Bi2NpS6", "space_group": "C2/m", "property": "refractive index and optical absorption", "method": {"name": "r²SCAN+rVV10 by independent particles, moved to HSE06's gap, without excitons, local fields, phonons or spin–orbit coupling", "program": "dft", "known_error": "In our test on PbTe, whose gap spin–orbit coupling nearly closes, this method falsely made it a solar cell of 28% efficiency."}, "notes": ["Spin–orbit coupling, which is left out, splits a partly filled f shell, and may change the gap and this spectrum markedly.", "The onsets share the error of HSE06's gap. We have no test on such magnets, and in our tests on four magnetic dioxides of actinides HSE06 missed the measured gap by 0.3 eV on average.", "The remaining notes are on the crystal's structure and ground state.", "A partly filled 5f shell has several states in r²SCAN, and a calculation can end in one that is up to 0.1 eV per atom above the lowest, with another gap and another ranking of the magnetic orders.", "The ground state's moments on neptunium are the spins alone, without the orbital moments that spin–orbit coupling brings. The real moments on neptunium, and their order, may be quite different, or they may vanish.", "r²SCAN puts the filled 5f levels of neptunium too high and the empty ones too low, so the real gap may be much wider than r²SCAN's.", "The ground state's two gaps alone don't show whether spin–orbit coupling has inverted the bands.", "With spin–orbit coupling a gap in r²SCAN+rVV10 is usually too narrow, unless the bands are inverted, so it needn't be nearer the real one than the gap without.", "r²SCAN+rVV10 can choose the wrong magnetic order, or give one to a crystal that really has none."], "caution": "Some of these results are doubtful; see the notes after them.", "structure": {"cell": {"a": 7.147, "b": 12.285, "c": 7.735, "beta": 107.63}, "sites": [["Tl", "2a", 0, 0, 0], ["Tl", "4g", 0, 0.3332, 0], ["Bi", "4h", 0, 0.1666, 0.5], ["Np", "2d", 0, 0.5, 0.5], ["S", "4i", 0.2357, 0, 0.7074], ["S", "8j", 0.2368, 0.3345, 0.71]], "relaxed_in": "r²SCAN+rVV10", "starting_structure": "a calculated one from the Alexandria database"}, "values": {"refractive_index_at_long_wavelengths": 3.07, "electronic_permittivity": 9.4, "refractive_index_at_589_nm": 3.5, "refractive_index_at_589_nm_by_polarisation": {"nearly perpendicular to the ab plane": 3.46, "at 7° from a": 3.5, "along b": 3.55}, "birefringence_at_long_wavelengths": 0.014, "birefringence_at_589_nm": 0.082, "abbe_number": null, "onset_of_direct_absorption_at_1_per_μm_eV": 1.77, "onset_above_band_gap_eV": 0.54, "onset_of_direct_absorption_at_10_per_μm_eV": 2.74, "direct_absorption_at_589_nm_per_μm": 3.1, "efficiency_of_an_ideal_solar_cell_0.5_μm_thick_by_direct_absorption_percent": 19.2}, "ground_state": {"method": "r²SCAN+rVV10", "program": "dft", "energy_above_hull_meV_per_atom": 10, "magnetic_order": "antiferromagnetic", "kind_of_order_is_decided_in_this_method": false}, "notes_on_the_results": {"notes": ["Spin–orbit coupling takes much of r²SCAN+rVV10's gap, so this spectrum, which lacks it, may be far from the real one.", "Every transition is moved up by 0.85 eV, which makes the least direct gap 1.32 eV, as in HSE06. The band gap in HSE06 is 1.23 eV, and without phonons nothing is absorbed between the two.", "The transition across r²SCAN+rVV10's least direct gap is forbidden or nearly so: its Kane energy 2|p|²/m is under 0.01 eV. The first transition at that point whose mean Kane energy is 1 eV or more lies 1.24 eV higher.", "Direct absorption that is under 1 per μm, but can still matter in a thick piece, begins at the least direct gap of 1.32 eV.", "Some polarisation reaches 1 per μm at 1.71 eV, and at 1.94 eV all of them do, a spread of 0.23 eV. The first polarisation lies at 35° from c and the last at 20° from a, 87° apart.", "Up to 8 eV, the mean ε₂, smoothed by 0.1 eV, has a peak of 20 at 4.5 eV.", "Light of 589 nm lies above the direct gap, so the index there is the real part of a complex one, which we haven't tested and which can change fast with the wavelength. The mean index rises by 0.2255 from 656 to 486 nm, for an Abbe number of 11.1, which doesn't count, since the crystal absorbs at or near those wavelengths.", "Sunlight (AM1.5G) offers 38.6 mA/cm² above the band gap of 1.23 eV, of which a film 500 nm thick on a mirror, with no reflection at its front, absorbs 22.7 by direct transitions. With only the radiative loss of a perfect absorber with that gap, a film's efficiency would be 19.2%. That is as uncertain as the absorption near the edge.", "The shift exceeds the gap that it corrects, so the strength of the absorption near the edge is uncertain. Where that absorption is strong, the index is uncertain too, even at long wavelengths. In a magnet one shift for all transitions is crude, and those within an ion's own shell, which colour many such crystals, are missing. With Tl, Bi and Np, spin–orbit coupling could lower the edge by anything from almost nothing to about 1.2 eV, and no value from this spectrum is corrected for that. If p, d or f levels of Tl, Bi and Np form a band edge, spin–orbit coupling mixes them, which can brighten a weak or forbidden transition, though not one that parity forbids, and can shrink the spread between polarisations. r²SCAN+rVV10 misplaces the f levels of Np, so the transitions from or to them are unreliable.", "The remaining notes are on the crystal's structure and ground state.", "The magnetic order is undecided, since the lowest states are too close to rank with confidence."]}, "run_times": {"this_property": ["HSE06 single point with band energies, 2 runs (24 atoms, 18 k-points, bands at 6 k-points, spin-polarised): 14 to 42 min each on 32 vCPUs (Intel Xeon).", "PBEsol+U single point, with its SCF unconverged (24 atoms, 4 k-points, spin-polarised): 11 min on 4 vCPUs (Intel Xeon).", "PBEsol+U single point, 2 runs (24 atoms, 4 k-points, spin-polarised): 19 s to 8.8 min each on 4 vCPUs (Intel Xeon).", "PBEsol+U search for the lowest filling of the orbitals (24 atoms, 4 k-points, spin-polarised, light settings): 5.7 min on 4 vCPUs (Intel Xeon).", "r²SCAN+rVV10 single point with independent-particle optics, 2 runs (24 atoms, 90 k-points, spin-polarised): 6.4 min (1 k-point for the optics, 55 empty bands) and 98 min (140 empty bands, k·p interpolation between the k-points) on 16 vCPUs (Intel Xeon).", "Together these used 60 vCPU-hours."]}}